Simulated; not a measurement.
{"formula": "BiSCl", "space_group": "Pnma", "property": "relaxed structure and ground state", "method": {"name": "vdW-DF2", "program": "VASP 6.6.1", "in_general": "The crystal is relaxed with density functional theory in VASP, a plane-wave PAW code, using vdW-DF2, a nonlocal van der Waals functional, with spin. DFT starts from a learned potential's guess (PET-MAD or PET-OMat) where that lies near the starting structure, and from the starting structure too where the guess goes far. A few collinear magnetic orders are tried wherever a moment survives, and the relaxation keeps the starting symmetry unless such an order lowers it. All this is at 0 K, for perfectly ordered crystals, without zero-point energy, spin–orbit coupling or a Hubbard U. VASP gives the energies, forces and stresses, and our own optimiser moves the atoms and the cell, with the stress corrected for the finite cutoff.", "caveats": ["Spin–orbit coupling, which is left out, may narrow this gap. In our tests on 266 insulators with bismuth, pooled over methods from PBE and r²SCAN to hybrids and G₀W₀, it took 0.45 eV off the gap in the median, and up to 1.7."]}, "values": {"volume_Å3_per_atom": 29.22, "density_g_per_cm3": 5.24, "formation_energy_eV_per_atom": -0.795, "band_gap_eV": 1.82, "least_direct_gap_eV": 1.89, "magnetic_order": "none"}, "structure": {"cell": {"a": 8.069, "b": 4.146, "c": 10.48}, "sites": [["Bi", "4c", 0.1336, 0.25, 0.1323], ["S", "4c", 0.3199, 0.25, 0.4559], ["Cl", "4c", 0.0172, 0.25, 0.6956]], "relaxed_in": "vdW-DF2", "starting_structure": "a measured one from the Crystallography Open Database", "before_relaxation": {"space_group": "Pnma", "cell": {"a": 7.751, "b": 3.995, "c": 9.992}, "sites": [["Bi", "4c", 0.1397, 0.25, 0.1323], ["S", "4c", 0.3214, 0.25, 0.4514], ["Cl", "4c", 0.0194, 0.25, 0.6927]]}}, "measured": ["Measured at an unlisted temperature: a = 7.751 Å, b = 3.995 Å and c = 9.992 Å (Voutsas and Rentzeperis, Zeitschrift für Kristallographie 152, 109, 1980; COD 8103601). The relaxed volume is 13.3% larger. In the measured cell, the relaxed fractional coordinates put every atom within 0.05 Å of its measured place."], "notes_on_the_results": {"notes": ["Relaxed BiSCl: space group Pnma, 12 atoms in the primitive cell, 29.22 Å³ per atom, 5.24 g/cm³", "Neighbours: Bi has 3 S (1 at 2.70 and 2 at 2.80 Å) and 4 Cl (2 at 3.01 and 2 at 3.56 Å). S has 3 Bi (1 at 2.70 and 2 at 2.80 Å). Cl has 4 Bi (2 at 3.01 and 2 at 3.56 Å, the nearest two 87° apart).", "The strongest bonds, judged by their lengths, form chains, and the shortest contact between those is S–Cl at 3.50 Å.", "Formation energy: −0.795 eV per atom, from rhombohedral Bi (space group R-3m), orthorhombic S₈ (space group Fddd) and Cl₂ molecules.", "Magnetism: no moments survive from a start with parallel spins.", "Band gap (vdW-DF2): 1.82 eV, indirect, from a point near k = (0, 0.17, 0) to Γ. At their nearest, the two edges' k-points lie 0.25 Å⁻¹ apart. The least direct gap is 1.89 eV, at Γ. Spin–orbit coupling, which is left out, may narrow this gap. In our tests on 266 insulators with bismuth, pooled over methods from PBE and r²SCAN to hybrids and G₀W₀, it took 0.45 eV off the gap in the median, and up to 1.7. Here k is in the reciprocal axes of the conventional cell."]}, "run_times": {"this_calculation": ["VASP, vdW-DF2 single point (12 atoms, 16 k-points, spin-polarised, light settings): 80 s on 16 vCPUs (AMD EPYC).", "The learned potential PET-OMat, finite-difference Hessian to precondition DFT's relaxation, 2 runs (12 atoms): 11 to 12 s each on 4 vCPUs (AMD EPYC).", "VASP, vdW-DF2 relaxation, 2 runs (12 atoms): 3.8 min (16 k-points, 5 steps) and 6.3 min (60 k-points, 3 steps) on 16 vCPUs (AMD EPYC).", "VASP, vdW-DF2 single point with band energies (12 atoms, 36 k-points, bands at 77 k-points): 2.4 min on 16 vCPUs (AMD EPYC).", "Together these used 3.7 vCPU-hours."]}}